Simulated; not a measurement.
{"formula": "KBaHI2", "space_group": "P4/nmm", "property": "relaxed structure and formation energy", "method": {"name": "r²SCAN+rVV10", "program": "our DFT code"}, "notes": ["A learned potential took the relaxation's first steps, and DFT finished it. No distortion of lower symmetry was looked for, except any that an order of spins or orbitals brings, so the crystal may be unstable against one.", "The values with spin–orbit coupling rest on a further run, with no atom moved. All the others leave it out. In our tests on six compounds, our DFT code and VASP differed by 0.01 eV per atom on average in the coupling's effect on the formation energy.", "The hull is built from a list of measured and predicted phases of these elements, in the same method. Most of those were relaxed by a learned potential and then loosely by DFT, which in a few left the potential's cell as it was.", "The formation energy leaves out zero-point energy, which matters with so much hydrogen.", "A label such as I1 counts that element's sites, in the structure's order.", "The formation energy is relative to bcc K, bcc Ba, H₂ molecules and solid I₂.", "Our list of phases has no other structure of this formula, so none was compared.", "The gap in r²SCAN+rVV10 is typically 20 to 30% too narrow, by our tests."], "structure": {"origin_choice": 2, "cell": {"a": 4.796, "c": 14.807}, "sites": [["K", "2c", 0.25, 0.25, 0.397], ["Ba", "2c", 0.25, 0.25, 0.9122], ["H", "2a", 0.75, 0.25, 0], ["I", "2c", 0.25, 0.25, 0.1688], ["I", "2c", 0.25, 0.25, 0.634]], "relaxed_in": "r²SCAN+rVV10", "before_relaxation": {"source": "a calculated one from the Alexandria database", "space_group": "P4/nmm", "origin_choice": 2, "cell": {"a": 4.855, "c": 15.358}, "sites": [["K", "2c", 0.25, 0.25, 0.3949], ["Ba", "2c", 0.25, 0.25, 0.9151], ["H", "2a", 0.75, 0.25, 0], ["I", "2c", 0.25, 0.25, 0.1665], ["I", "2c", 0.25, 0.25, 0.6291]]}}, "values": {"formation_energy_eV_per_atom": -1.532, "energy_above_hull_meV_per_atom": 27, "cohesive_energy_eV_per_atom": 3.21, "band_gap_eV": 3.51, "gap_is_direct": false, "least_direct_gap_eV": 3.52, "density_g_per_cm3": 4.2, "volume_Å3_per_atom": 34.06, "magnetic_order": "none", "formation_energy_with_spin_orbit_eV_per_atom": -1.521, "band_gap_with_spin_orbit_eV": 3.43, "least_direct_gap_with_spin_orbit_eV": 3.43, "dimensions_of_bonding": 3, "is_polar": false, "nearest_neighbours_Å": {"Ba–H": 2.73, "K–I": 3.38}, "neighbours": {"K": "6 I (1 at 3.38, 4 at 3.42 and 1 at 3.51 Å) [KI₆ octahedron, angles 82 to 98°]", "Ba": "4 H at 2.73 Å and 6 I (4 at 3.60, 1 at 3.80 and 1 at 4.12 Å)", "H": "4 Ba at 2.73 Å", "I1": "1 K at 3.38 Å and 4 Ba at 3.60 Å", "I2": "5 K (4 at 3.42 and 1 at 3.51 Å) and 1 Ba at 4.12 Å"}, "lowest_mixture_of_other_formulas": [{"formula": "BaHI", "space_group": "P4/nmm", "share_of_atoms": 0.6, "formation_energy_eV_per_atom": -1.47, "structure_is_from": "the Materials Project"}, {"formula": "KI", "space_group": "Fm-3m", "share_of_atoms": 0.4, "formation_energy_eV_per_atom": -1.693, "structure_is_from": "the Materials Project"}], "energy_above_that_mixture_meV_per_atom": 27}, "notes_on_the_results": {"notes": ["Through its 4 H and 6 I, Ba shares faces with 8 Ba, and corners with 4 Ba. That count leaves out K.", "No moments survive from a start with parallel spins.", "The band gap is indirect, from a point near k = (0.13, 0, 0.5) to Z. At their nearest, the two edges' k-points lie 0.17 Å⁻¹ apart. The least direct gap lies at Z. Here k is in the reciprocal axes of the conventional cell."], "on_the_method": {"known_error": "On compounds with a large volume per atom in our tests, it missed measured formation enthalpies by 0.06 eV per atom and volumes by 1.7% on average. Its competing phases and elements may have used any of our builds. Put on one zero, their energies agreed within 0.13 meV per atom in nine of ten, but about one magnetic run in fifty ended in another state."}}, "run_times": {"relaxation_and_ground_state": ["The learned potential PET-MAD, first guess at the structure, which DFT may not use (10 atoms): 14 s on 4 vCPUs (AMD EPYC).", "Our DFT code, r²SCAN+rVV10 single point, 3 runs (10 atoms): from 10 s (16 k-points) to 27 s (128 k-points) on 4 vCPUs (Intel Xeon), summing to 58 s.", "Our DFT code, r²SCAN+rVV10 relaxation (10 atoms, 32 k-points, 6 steps): 29 s on 4 vCPUs (Intel Xeon).", "Our DFT code, r²SCAN+rVV10 single point with band energies, 2 runs (10 atoms, 32 k-points): 15 s (bands at 10 k-points) and 23 s (bands at 27 k-points) on 4 vCPUs (Intel Xeon).", "Our DFT code, r²SCAN+rVV10+SOC single point with band energies (10 atoms, 16 k-points, bands at 11 k-points): 17 s on 16 vCPUs (Intel Xeon).", "Together these used 14 vCPU-minutes."]}}